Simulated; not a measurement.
{"formula": "AcAs", "space_group": "Fm-3m", "property": "spin–orbit splittings at the band edges", "method": {"name": "r²SCAN with spin–orbit coupling", "program": "dft", "known_error": "In our tests on 11 semiconductors with no atom heavier than tellurium, r²SCAN's split-off energies were typically 5% under the measured ones (in Carrier and Wei, arXiv:cond-mat/0403409), while its gaps are usually too narrow, and its spin splittings have had only one test against measurement (Sakano et al., arXiv:1205.3005)."}, "notes": ["The bands, and so the gap, were made self-consistent with spin–orbit coupling, with no atom moved.", "The crystal has an inversion, which with time reversal keeps every level twofold, so no band's spins are split.", "The remaining notes are on the crystal's structure and ground state.", "With spin–orbit coupling a gap in r²SCAN+rVV10 is usually too narrow, so it needn't be nearer the real one than the gap without."], "caution": "The crystal's structure or ground state is in some doubt; see the notes after the results.", "structure": {"cell": {"a": 6.417}, "sites": [["Ac", "4a", 0, 0, 0], ["As", "4b", 0.5, 0.5, 0.5]], "relaxed_in": "r²SCAN+rVV10", "starting_structure": "a calculated one, made by putting other elements into a structure from the Materials Project or the Crystallography Open Database and relaxing it with the learned potential PET-OMat"}, "values": {"r²SCAN_gap_without_the_coupling_eV": 0.32, "r²SCAN_gap_with_the_coupling_eV": 0.18, "valence_top_at": "Γ", "conduction_bottom_at": "X", "valence_split_off_energy_eV": 0.44, "valence_spin_splitting_meV": 0, "valence_spin_splitting_coefficient_α_eV_Å": 0, "conduction_spin_splitting_meV": 0, "conduction_spin_splitting_coefficient_α_eV_Å": 0}, "ground_state": {"method": "r²SCAN+rVV10", "program": "dft", "energy_above_hull_meV_per_atom": 0, "magnetic_order": "none"}, "notes_on_the_results": {"notes": ["Without the coupling, the valence edge at Γ is a threefold level. With it, the edge there is fourfold, counting spins, and a twofold level lies 437 meV lower, which is the split-off energy.", "Without the coupling, the conduction edge isn't a threefold level that lies clear of the other bands, so it gets no split-off energy.", "The remaining notes are on the crystal's structure and ground state.", "In r²SCAN+rVV10, a gap as narrow as this crystal's is often half the real one, or less."]}, "run_times": {"this_property": ["r²SCAN single point, 2 runs (2 atoms): 2 s (5×5×5 k-mesh) and 3 s (8×8×8 k-mesh) on 4 vCPUs (Intel Xeon).", "r²SCAN single point with band energies, 4 runs (2 atoms, 7×7×7 k-mesh): from 3 s (bands at 5 k-points) to 9 s (bands at 72 k-points) on 4 vCPUs (Intel Xeon), summing to 18 s.", "r²SCAN+SOC single point with band energies (2 atoms, 6×6×6 k-mesh, with a search for the band edges over many further k-points): 16 s on 4 vCPUs (Intel Xeon).", "Together these used 2.6 vCPU-minutes."]}}